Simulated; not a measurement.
{"formula": "RbK2Al3F12", "space_group": "R-3m", "property": "spin–orbit splittings at the band edges", "method": {"name": "r²SCAN with spin–orbit coupling", "program": "dft", "known_error": "In our tests on 11 semiconductors with no atom heavier than tellurium, r²SCAN's split-off energies were typically 5% under the measured ones (in Carrier and Wei, arXiv:cond-mat/0403409), while its gaps are usually too narrow, and its spin splittings have had only one test against measurement (Sakano et al., arXiv:1205.3005)."}, "notes": ["The bands, and so the gap, were made self-consistent with spin–orbit coupling, with no atom moved.", "The crystal has an inversion, which with time reversal keeps every level twofold, so no band's spins are split.", "The remaining notes are on the crystal's structure and ground state.", "The gap of a halide in r²SCAN is typically 25 to 35% too narrow, by our tests."], "values": {"r²SCAN_gap_without_the_coupling_eV": 7.63, "r²SCAN_gap_with_the_coupling_eV": 7.61, "valence_top_at": "Γ", "conduction_bottom_at": "Γ", "valence_spin_splitting_meV": 0, "valence_spin_splitting_coefficient_α_eV_Å": 0, "conduction_spin_splitting_meV": 0, "conduction_spin_splitting_coefficient_α_eV_Å": 0}, "structure": {"cell": {"a": 7.041, "c": 17.874}, "sites": [["Rb", "3a", 0, 0, 0], ["K", "6c", 0, 0, 0.3732], ["Al", "9d", 0.5, 0, 0.5], ["F", "18h", 0.1253, 0.8747, 0.1508], ["F", "18h", 0.1385, 0.8615, 0.7377]], "relaxed_in": "r²SCAN", "starting_structure": "a calculated one from the Alexandria database"}, "ground_state": {"method": "r²SCAN", "program": "dft", "energy_above_hull_meV_per_atom": 32, "magnetic_order": "none"}, "notes_on_the_results": {"notes": ["Without the coupling, neither edge is a threefold level that lies clear of the other bands, so no split-off energy is given."]}, "run_times": {"this_property": ["r²SCAN+SOC single point with band energies (18 atoms, 50 k-points, with a search for the band edges over many further k-points): 11 s on 16 vCPUs (Intel Xeon)."]}}